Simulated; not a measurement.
{"formula": "MgGaAlTe4", "space_group": "I-4", "property": "spin–orbit splittings at the band edges", "method": {"name": "r²SCAN with spin–orbit coupling", "program": "dft", "known_error": "In our tests on 11 semiconductors with no atom heavier than tellurium, r²SCAN's split-off energies were typically 5% under the measured ones (in Carrier and Wei, arXiv:cond-mat/0403409), while its gaps are usually too narrow, and its spin splittings have had only one test against measurement (Sakano et al., arXiv:1205.3005)."}, "notes": ["The bands, and so the gap, were made self-consistent with spin–orbit coupling, with no atom moved.", "Coordinates of k are in the reciprocal axes of the conventional cell.", "The remaining notes are on the crystal's structure and ground state.", "The gap in r²SCAN+rVV10 is typically 20 to 30% too narrow, by our tests.", "With spin–orbit coupling a gap in r²SCAN+rVV10 is usually too narrow, so it needn't be nearer the real one than the gap without."], "structure": {"cell": {"a": 6.186, "c": 11.712}, "sites": [["Mg", "2a", 0, 0, 0], ["Ga", "2b", 0, 0, 0.5], ["Al", "2c", 0, 0.5, 0.25], ["Te", "8g", 0.2284, 0.2477, 0.637]], "relaxed_in": "r²SCAN+rVV10", "starting_structure": "a calculated one, made by putting other elements into a structure from the Materials Project or the Crystallography Open Database and relaxing it with the learned potential PET-OMat"}, "values": {"r²SCAN_gap_without_the_coupling_eV": 1.75, "r²SCAN_gap_with_the_coupling_eV": 1.49, "valence_top_at": "Γ", "conduction_bottom_at": "zone-boundary point k = (0, 0, 1)", "valence_split_off_energy_eV": 0.81, "valence_spin_splitting_meV": 0, "valence_spin_splitting_coefficient_α_eV_Å": 0.07, "conduction_spin_splitting_meV": 0, "conduction_spin_splitting_coefficient_α_eV_Å": 0.08}, "ground_state": {"method": "r²SCAN+rVV10", "program": "dft", "energy_above_hull_meV_per_atom": 0, "magnetic_order": "none"}, "notes_on_the_results": {"notes": ["Without the coupling, the valence edge at Γ has three levels within 68 meV. With it, the second pair of levels there lies 54 meV lower than the first, and the third 835 meV lower. That fits one threefold level which the crystal field has split, with a split-off energy of 806 meV, though the levels' orbitals weren't examined.", "Without the coupling, the conduction edge isn't a threefold level that lies clear of the other bands, so it gets no split-off energy.", "Spins at the valence edge: the band's two branches lie within 1 meV of each other. Near Γ they part by 2αk, with a linear coefficient α of 0.07 eV Å across [0 0 1] and next to nothing along it. The two branches carry next to no spin.", "Spins at the conduction edge: the band's two branches lie within 1 meV of each other. Near the zone-boundary point k = (0, 0, 1) they part by 2αk, with a linear coefficient α of 0.08 eV Å across [0 0 1] and next to nothing along it. The spins turn the opposite way to k as k goes round the point, in Dresselhaus's pattern. Their component along any one axis makes up at most 50% of their squared length, with each direction of k weighted by its splitting squared. Rashba's pattern makes up 0% of the spins' squared length, with the same weights."]}, "run_times": {"this_property": ["r²SCAN single point, 2 runs (7 atoms): 9 s (4×4×4 k-mesh) and 12 s (200 k-points) on 4 vCPUs (AMD EPYC).", "r²SCAN single point with band energies, 2 runs (7 atoms, 4×4×4 k-mesh): 7 s (bands at 12 k-points) and 17 s (bands at 62 k-points) on 4 vCPUs (AMD EPYC).", "r²SCAN+SOC single point with band energies (7 atoms, 4×4×4 k-mesh, with a search for the band edges over many further k-points): 20 s on 16 vCPUs (AMD EPYC).", "Together these used 8.3 vCPU-minutes."]}}